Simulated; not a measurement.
{"formula": "Dy2FeGa8", "space_group": "P4/mmm", "property": "Bader charges", "method": {"name": "r²SCAN, with Bader's analysis of the density", "program": "our DFT code", "known_error": "In our tests on ten compounds of lanthanides with 4f in the core, our DFT code's charge on the lanthanide was 0.03 to 0.08 e higher than VASP's, and no other element's differed by more."}, "notes": ["Sites are numbered by element in the order of the structure's list, and are given only where an element's atoms differ by 0.05 e or more.", "A Bader charge is not an oxidation state: in a salt it's usually smaller, and in an alloy it also counts how the atoms share the space.", "Our own script averages the atoms' charges, and gives any maximum of the density on a bond between two like atoms of a non-metal or metalloid to those atoms.", "Electrons between the atoms, as in an electride, count as an atom's unless the density has a maximum there.", "The remaining notes are on the crystal's structure and ground state.", "Dy is calculated as trivalent, with its 4f electrons held in the core, so their moment and levels are left out. Its PAW file is pslibrary's, regenerated with an added f projector that was set by agreement with VASP.", "r²SCAN puts the magnetic metals Cr, Fe and Co too low in energy beside many of their compounds, so one that has been made can seem unstable, most of all where that element is among its competing phases.", "r²SCAN can give a metal moments that are too large, or that the real one lacks, and can choose the wrong order."], "structure": {"cell": {"a": 4.21, "c": 11.09}, "sites": [["Dy", "2g", 0, 0, 0.3077], ["Fe", "1a", 0, 0, 0], ["Ga", "2e", 0, 0.5, 0.5], ["Ga", "2h", 0.5, 0.5, 0.3061], ["Ga", "4i", 0, 0.5, 0.1174]], "relaxed_in": "r²SCAN", "starting_structure": "a calculated one from the Materials Project"}, "values": {"mean_charges_e": {"Dy": 1.35, "Fe": -0.23, "Ga": -0.31}, "charges_of_unlike_sites_e": {"Ga1": -0.44, "Ga2": -0.48, "Ga3": -0.16}, "mean_basin_volumes_Å3": {"Dy": 16.1, "Fe": 13.6, "Ga": 18.8}}, "ground_state": {"method": "r²SCAN", "program": "our DFT code", "energy_above_hull_meV_per_atom": 16, "magnetic_order_without_4f_moments": "antiferromagnetic"}, "run_times": {"this_property": ["Our DFT code, r²SCAN single point with Bader charges (22 atoms, 243 k-points, spin-polarised): 72 s on 16 vCPUs (AMD EPYC)."]}}